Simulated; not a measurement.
{"formula": "MgZnAl", "space_group": "Pnma", "property": "electric field gradients and quadrupole couplings", "method": {"name": "r²SCAN", "program": "dft", "known_error": "In our tests on 74 crystals, 83 quadrupole couplings of various elements lay typically 10% from the measured ones, and within 25% four times in five, though small ones can be far off."}, "notes": ["The gradients are for atoms at rest. Vzz is the tensor's principal value of largest size. A coupling is the size of eQVzz/h, for the isotope's tabulated quadrupole moment Q (Stone, IAEA, INDC(NDS)-0833, 2021)."], "caution": "Some of these results are doubtful; see the notes after them.", "structure": {"cell": {"a": 6.666, "b": 4.091, "c": 7.733}, "sites": [["Mg", "4c", 0.0315, 0.25, 0.1676], ["Zn", "4c", 0.2635, 0.25, 0.8602], ["Al", "4c", 0.1444, 0.25, 0.5473]], "relaxed_in": "r²SCAN", "starting_structure": "a guess, made by putting other elements into another crystal's structure, and relaxing or resizing it with learned potentials"}, "values": {"sites": {"Mg": {"Vzz_1e21_V_per_m2": 0.12, "asymmetry": 0.7, "isotope": "25Mg", "quadrupole_coupling_size_MHz": 0.586, "highest_NQR_line_MHz": 0.163}, "Zn": {"Vzz_1e21_V_per_m2": 3.24, "asymmetry": 0.4, "isotope": "67Zn", "quadrupole_coupling_size_MHz": 9.55, "highest_NQR_line_MHz": 2.78}, "Al": {"Vzz_1e21_V_per_m2": -1.0, "asymmetry": 0.54, "Vzz_axis": "at 12° to its shortest bond (to Zn)", "isotope": "27Al", "quadrupole_coupling_size_MHz": 3.53, "highest_NQR_line_MHz": 1.01}}}, "ground_state": {"method": "r²SCAN", "program": "dft", "energy_above_hull_meV_per_atom": 2, "magnetic_order": "none"}, "notes_on_the_results": {"notes": ["By Löwdin's projections, Al's p orbital along the axis of Vzz holds 1.19 electrons, and the two across it 1.03 each on average. These counts move charge from anions to cations, so they compare only between sites with like neighbours, and to about 0.03 electron. In our tests an imbalance of under 0.2 electron followed the gradient poorly.", "At Mg and Zn, a coarser mesh of k-points may change the gradient by up to a quarter, or by 0.04 × 10²¹ V/m² where it is small.", "The remaining notes are on the crystal's structure and ground state.", "Learned potentials relaxed some other structures of this formula and put them higher, and DFT didn't calculate them, so one may still be lower."]}, "run_times": {"this_property": ["r²SCAN single point with electric field gradients (12 atoms, 896 k-points): 12 s on 16 vCPUs (Intel Xeon).", "r²SCAN single point with electric field gradients (12 atoms, 420 k-points): 22 s on 4 vCPUs (AMD EPYC).", "r²SCAN single point (12 atoms, 420 k-points): 31 s on 4 vCPUs (AMD EPYC).", "Together these used 6.7 vCPU-minutes."]}}